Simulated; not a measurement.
{"formula": "Sr2AgAuBi2", "space_group": "P3m1", "property": "relaxed structure and formation energy", "method": {"name": "r²SCAN+rVV10", "program": "dft", "known_error": "On compounds with a large volume per atom in our tests, it missed measured formation enthalpies by 0.06 eV per atom and volumes by 1.7% on average. Its competing phases and elements may have used one too. Put on one zero, their energies agreed within 0.13 meV per atom in nine of ten, but about one magnetic run in fifty ended in another state."}, "notes": ["DFT took every step of the relaxation. No distortion of lower symmetry was looked for, except any that an order of spins or orbitals brings, so the crystal may be unstable against one.", "The values with spin–orbit coupling rest on a further run, with no atom moved. All the others leave it out. In our tests on four compounds of Pb, formation energies lay 0.12 eV per atom below measured enthalpies on average without the coupling, and 0.03 below with it.", "The hull is built from a list of measured and predicted phases of these elements, in the same method. Most of those were relaxed by a learned potential and then loosely by DFT, which in a few left the potential's cell as it was.", "In our tests the cohesive energies of 22 transition metals missed by 0.4 eV per atom on average, and a compound carries its elements' errors in proportion.", "Without spin–orbit coupling, which lowers free atoms of Tl, Pb, Bi and Po, the cohesive energy is too high.", "The states at the Fermi level are averaged over about 0.1 eV.", "A label such as Sr1 counts that element's sites, in the structure's order.", "The formation energy is relative to fcc Sr (ferromagnetic in r²SCAN+rVV10, unlike the real metal; the moments lower that metal by about 8 meV per Sr atom), fcc Ag, fcc Au and rhombohedral Bi.", "Our list of phases has no other structure of this formula, so none was compared."], "structure": {"cell": {"a": 4.851, "c": 8.612}, "sites": [["Sr", "1a", 0, 0, 0], ["Sr", "1a", 0, 0, 0.4979], ["Ag", "1b", "1/3", "2/3", 0.7288], ["Au", "1c", "2/3", "1/3", 0.2293], ["Bi", "1b", "1/3", "2/3", 0.2612], ["Bi", "1c", "2/3", "1/3", 0.7586]], "relaxed_in": "r²SCAN+rVV10", "before_relaxation": {"source": "a calculated one from the Open Quantum Materials Database", "space_group": "P3m1", "cell": {"a": 4.945, "c": 8.403}, "sites": [["Sr", "1a", 0, 0, 0], ["Sr", "1a", 0, 0, 0.4976], ["Ag", "1b", "1/3", "2/3", 0.7046], ["Au", "1c", "2/3", "1/3", 0.2082], ["Bi", "1b", "1/3", "2/3", 0.2717], ["Bi", "1c", "2/3", "1/3", 0.7698]]}}, "values": {"formation_energy_eV_per_atom": -0.772, "energy_above_hull_meV_per_atom": 0, "cohesive_energy_eV_per_atom": 3.43, "band_gap_eV": 0.0, "states_at_fermi_level_per_eV_per_atom": 0.03, "unenhanced_sommerfeld_coefficient_mJ_per_K2_per_mol_of_atoms": 0.08, "density_g_per_cm3": 8.49, "volume_Å3_per_atom": 29.26, "magnetic_order": "none", "formation_energy_with_spin_orbit_eV_per_atom": -0.751, "band_gap_with_spin_orbit_eV": 0.0, "states_at_fermi_level_with_spin_orbit_per_eV_per_atom": 0.02, "dimensions_of_bonding": 3, "is_polar": true, "nearest_neighbours_Å": {"Ag–Bi": 2.81, "Au–Bi": 2.81, "Sr–Au": 3.43, "Sr–Ag": 3.44}, "neighbours": {"Sr1": "3 Au at 3.43 Å, 6 Bi (3 at 3.49 and 3 at 3.59 Å) and 3 Ag at 3.65 Å", "Sr2": "3 Ag at 3.44 Å, 6 Bi (3 at 3.46 and 3 at 3.59 Å) and 3 Au at 3.63 Å", "Ag": "3 Bi at 2.81 Å and 6 Sr (3 at 3.44 and 3 at 3.65 Å)", "Au": "3 Bi at 2.81 Å and 6 Sr (3 at 3.43 and 3 at 3.63 Å)", "Bi1": "3 Au at 2.81 Å and 6 Sr (3 at 3.46 and 3 at 3.59 Å)", "Bi2": "3 Ag at 2.81 Å and 6 Sr (3 at 3.49 and 3 at 3.59 Å)"}, "lowest_mixture_of_other_formulas": [{"formula": "SrAgBi", "space_group": "P6_3/mmc", "share_of_atoms": 0.5, "formation_energy_eV_per_atom": -0.714, "structure_is_from": "the Materials Project"}, {"formula": "SrAuBi", "space_group": "P6_3/mmc", "share_of_atoms": 0.5, "formation_energy_eV_per_atom": -0.83}], "energy_above_that_mixture_meV_per_atom": 0}, "notes_on_the_results": {"notes": ["No lower state came from starting with parallel spins.", "It has no gap, as the valence and conduction bands overlap, by at least 0.49 eV.", "With spin–orbit coupling it has no gap, as the valence and conduction bands overlap by at least 0.07 eV. Without it there is none, as they overlap by at least 0.49 eV. The two overlaps come from different k-points, so a change in them needn't all be the coupling's."]}, "run_times": {"relaxation_and_ground_state": ["The learned potential PET-MAD, first guess at the structure, which DFT may not use (6 atoms): 15 s on 4 vCPUs (AMD EPYC).", "r²SCAN+rVV10 single point, 10 runs (6 atoms): from 10 s (243 k-points, light settings) to 23 s (576 k-points) on 4 vCPUs (AMD EPYC), summing to 2.7 min.", "r²SCAN+rVV10 relaxation, 2 runs (6 atoms): 14 s (288 k-points, 6 steps) and 18 s (243 k-points, 9 steps) on 16 vCPUs (AMD EPYC).", "r²SCAN+rVV10 relaxation (6 atoms, 144 k-points, 5 steps): 26 s on 4 vCPUs (AMD EPYC).", "r²SCAN+rVV10 single point with band energies, 2 runs (6 atoms, 320 k-points): 11 s (bands at 161 k-points) and 20 s (bands at 494 k-points) on 16 vCPUs (AMD EPYC).", "r²SCAN+rVV10 single point with band energies, 2 runs (6 atoms, 320 k-points): 14 s (bands at 6 k-points) and 20 s (bands at 9 k-points) on 4 vCPUs (AMD EPYC).", "r²SCAN+rVV10 single point with density of states (6 atoms, 144 k-points, 1,152-point k-mesh for the density of states): 26 s on 4 vCPUs (AMD EPYC).", "r²SCAN+rVV10+SOC single point with density of states (6 atoms, 144 k-points, 1,152-point k-mesh for the density of states): 69 s on 16 vCPUs (AMD EPYC).", "r²SCAN+rVV10+SOC single point with band energies, 2 runs (6 atoms, 144 k-points): 14 s (bands at 10 k-points) and 17 s (with a search for the band edges over many further k-points) on 16 vCPUs (AMD EPYC).", "Together these used 61 vCPU-minutes."]}}